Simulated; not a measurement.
{"formula": "BaMgF4", "space_group": "Cmc2_1", "property": "relaxed structure and ground state", "method": {"name": "SCAN", "program": "VASP 6.6.1", "in_general": "The crystal is relaxed with density functional theory in VASP, a plane-wave PAW code, using SCAN, a meta-GGA functional, with spin. DFT starts from a learned potential's guess (PET-MAD or PET-OMat) where that lies near the starting structure, and from the starting structure too where the guess goes far. A few collinear magnetic orders are tried wherever a moment survives, and the relaxation keeps the starting symmetry unless such an order lowers it. All this is at 0 K, for perfectly ordered crystals, without zero-point energy, spin–orbit coupling, a Hubbard U or long-range dispersion forces. VASP gives the energies, forces and stresses, and our own optimiser moves the atoms and the cell, with the stress corrected for the finite cutoff."}, "structure": {"cell": {"a": 4.109, "b": 14.382, "c": 5.795}, "sites": [["Ba", "4a", 0, 0.1471, 0], ["Mg", "4a", 0, 0.4138, 0.0348], ["F", "4a", 0, 0.0787, 0.5426], ["F", "4a", 0, 0.3042, 0.2331], ["F", "4a", 0, 0.332, 0.7719], ["F", "4a", 0, 0.4763, 0.3418]], "relaxed_in": "SCAN", "starting_structure": "a measured one from the Crystallography Open Database", "before_relaxation": {"space_group": "Cmc2_1", "cell": {"a": 4.127, "b": 14.515, "c": 5.82}, "sites": [["Ba", "4a", 0, 0.1483, 0], ["Mg", "4a", 0, 0.4145, 0.0342], ["F", "4a", 0, 0.0789, 0.5434], ["F", "4a", 0, 0.3045, 0.2297], ["F", "4a", 0, 0.3347, 0.7692], ["F", "4a", 0, 0.4755, 0.345]]}}, "values": {"volume_Å3_per_atom": 14.27, "density_g_per_cm3": 4.61, "formation_energy_eV_per_atom": -4.053, "band_gap_eV": 8.0, "least_direct_gap_eV": 8.02, "magnetic_order": "none"}, "measured": ["Measured at 250 K: a = 4.127 Å, b = 14.515 Å and c = 5.820 Å (Posse et al., Acta Crystallographica B, 2009; COD 2104451). The relaxed volume is 1.8% smaller. In the measured cell, the relaxed fractional coordinates put every atom within 0.05 Å of its measured place."], "notes_on_the_results": {"notes": ["Relaxed BaMgF₄: space group Cmc2_1, 12 atoms in the primitive cell, 14.27 Å³ per atom, 4.61 g/cm³", "Neighbours: Ba has 11 F at 2.61 to 3.29 Å [2 more F at 3.77 Å]. Mg has 6 F at 1.93 to 2.06 Å [MgF₆ octahedron, angles 81 to 98°]. F1 has 2 Mg at 2.06 Å (174° apart) and 3 Ba (1 at 2.83, 1 at 3.26 and 1 at 3.29 Å). F2 has 1 Mg at 1.95 Å and 3 Ba (1 at 2.63 and 2 at 2.67 Å). F3 has 1 Mg at 1.93 Å and 3 Ba (2 at 2.61 and 1 at 2.97 Å). F4 has 2 Mg at 1.94 and 1.99 Å (152° apart) and 2 Ba at 2.87 Å. The shortest Ba–Mg distance is 3.50 Å and Mg–Mg 3.81 Å.", "Formation energy: −4.053 eV per atom, from bcc Ba (space group Im-3m), hcp Mg (space group P6_3/mmc) and F₂ molecules.", "Magnetism: no moments survive from a start with parallel spins.", "Band gap (SCAN): 8.00 eV, indirect, from a point near k = (0.5, 0.08, 0.42) to Γ. The least direct gap is 8.02 eV, at Γ. Here k is in the reciprocal axes of the conventional cell."]}, "run_times": {"this_calculation": ["VASP, SCAN single point, 2 runs (12 atoms): 1.9 min (36 k-points, spin-polarised, light settings) and 3.6 min (144 k-points) on 4 vCPUs (Intel Xeon).", "The learned potential PET-OMat, finite-difference Hessian to precondition DFT's relaxation (12 atoms): 11 s on 4 vCPUs (AMD EPYC).", "VASP, SCAN relaxation (12 atoms, 36 k-points, 3 steps): 6.5 min on 4 vCPUs (Intel Xeon).", "VASP, SCAN single point with band energies (12 atoms, 48 k-points, bands at 103 k-points): 11 min on 4 vCPUs (Intel Xeon).", "Together these used 93 vCPU-minutes."]}}